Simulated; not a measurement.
{"formula": "ZnO", "space_group": "P6_3mc", "property": "second-order optical susceptibility", "method": {"name": "r²SCAN perturbation theory to third order, for the electrons at low frequency with the ions held", "program": "The DFT code, with our own scripts for the figures over directions", "known_error": "In our tests on CdTe, ZnGeP₂, GaAs and ZnO, whose gaps in r²SCAN are under 1.5 eV, the largest entries were 1.2, 1.2, 1.35 and 3.2 times those measured with infrared light (ZnO's by Zu et al., arXiv:2304.14532), and a smaller entry was far rougher."}, "notes": ["The response has local fields but no excitons, and keeps r²SCAN's own gap, which is about 1.2 eV on its k-mesh, though a mesh can miss the band edges.", "d is half of χ⁽²⁾, in Voigt's notation with x along a and z along c. Symmetry, and Kleinman's at low frequency, gives the entries that aren't listed, and all change sign in the inverted crystal.", "A powder's d is Kurtz and Perry's root mean square over orientations, which ignores phase matching. The largest d is a size, without its sign.", "r²SCAN can make the gap of an oxide of Zn far too narrow and the electrons' response too large, as in our tests it made ZnO's d₃₃ three times what Zu et al. (arXiv:2304.14532) measured.", "The remaining notes are on the crystal's structure and ground state.", "A crystal with this formula and space group has been made, but this one began from another, predicted structure, and needn't have the same arrangement of atoms.", "The gap of an oxide of Zn, Cd, In or tetravalent Sn in r²SCAN is often half the real one."], "structure": {"cell": {"a": 3.224, "c": 15.732}, "sites": [["Zn", "2a", 0, 0, 0], ["Zn", "2b", "1/3", "2/3", 0.1665], ["Zn", "2b", "1/3", "2/3", 0.8333], ["O", "2a", 0, 0, 0.1252], ["O", "2b", "1/3", "2/3", 0.292], ["O", "2b", "1/3", "2/3", 0.9588]], "relaxed_in": "r²SCAN", "starting_structure": "a calculated one from the Open Quantum Materials Database"}, "values": {"powder_d_pm_per_V": 12.5, "largest_d_with_pump_and_harmonic_polarised_alike_pm_per_V": 24.1, "light_polarised_for_that_d": "along c", "d_pm_per_V": {"d33": -24.1, "d31": 11.0}, "refractive_indices_for_light_polarised": {"across c": 2.113, "along c": 2.116}, "miller_ratio_pm_per_V": 0.299}, "measured": ["Measured on ZnO (zincite, P63mc): refractive index 1.99 (at 670 nm, in the basal plane).", "Measured on ZnO (zincite, P63mc): refractive index 2 (at 656.3 nm, along c).", "Measured on ZnO (zincite, P63mc): refractive index 2.008 (at 589 nm, in the basal plane).", "Measured on ZnO (hexagonal (6mm), P63mc): refractive index 2.123 (at 450 nm, along c).", "Measured on ZnO (zincite, P63mc): refractive index 2.013 (single crystal, at 589 nm, in the basal plane, natural mineral, often Mn-bearing)."], "ground_state": {"method": "r²SCAN", "program": "dft", "energy_above_hull_meV_per_atom": 6, "magnetic_order": "none"}, "notes_on_the_results": {"notes": ["Miller's ratio is the powder's d over the cube of the mean linear susceptibility. The run bounds its own numerical error at 0.06 pm/V in an entry of d.", "The remaining notes are on the crystal's structure and ground state.", "The crystal lies 6 meV per atom above another structure of this formula, a measured one (COD 2300450) in space group P6_3mc too but with its atoms arranged differently."]}, "run_times": {"this_property": ["r²SCAN DFPT Raman tensors and χ⁽²⁾ with their ground state (12 atoms, 98 k-points, 507-point k-mesh for the density and further k-points of its own for the field's response): 4.1 min on 16 vCPUs (AMD EPYC)."]}}